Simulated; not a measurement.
{"what": "The passage of one Pd atom through monolayer 1T-ZrS₂ with no defect.", "series": ["Metals through monolayer 1T-ZrS₂ with no defect (the metal changes)", "Pd through openings in monolayer 1T-ZrS₂ (the opening changes)", "Pd through sheets with no defect (the sheet changes)"], "method": "Plane-wave PAW DFT in our DFT code, with a smooth cutoff about 390 eV, Gaussian smearing of 0.01 eV, a dipole correction and a search for lower electronic states at each minimum and top. Structures, and every value that names no other method, are from r²SCAN+rVV10 on Γ alone, at its own lattice constant. The values of HSE06+rVV10, rev-vdW-DF2, RPBE are single points at those structures, and not their own minima or saddles. HSE06's rVV10 has our DFT code's own fitted damping. RPBE has no dispersion. Each value under energies includes the change that r²SCAN+rVV10 gave on a Γ-centred 3×3 k-mesh. The periodic cell is neutral, with one guest, and the sheet free-standing, with no substrate, metal film or field. Energies are static, with no zero-point or thermal terms, and with collinear spin and no spin–orbit coupling.", "search": "The learned potential PET-MAD-S 1.6 proposed the structures: it dropped the atom on up to ten spots of each face (or of one, where they're alike) and put it at 16 random places in the sheet, all within 2.4 Å of the cell's middle, and relaxed 13 ways through, of which 1 had its minima relaxed in DFT. The minima and tops given here were then relaxed in r²SCAN+rVV10, with every atom free and the cell fixed, the tops by a climbing elastic band. The atom was also dropped on any of the usual sites that those lacked in r²SCAN+rVV10 itself. The path is the lowest over all those hops, which may be joined through copies by symmetry. Hops that looked far lower than the highest weren't climbed. No path was tried on which the atom stays behind in place of one of the sheet's, so a lower route may exist.", "lab_check": "The barriers are unchecked, as we found no measured one for a metal's passage through a known opening. Against related measurements, mostly on supported sheets or bulk crystals, r²SCAN+rVV10 missed two of our marks. Taking a top under the free atom's energy plus 0.3 eV as passable, it gave 4 of 5 reported outcomes (3 of them inferred with DFT's help), but not the only one that was blocked, Au at bilayer silica. For K on graphene it gave a binding 46% (0.46 eV) stronger, and a height just over 7% lower, than those on graphite, against marks of 25% and 7%. It met our marks on 6 bond lengths in graphene's holes (1.2% off on average; 4 are EXAFS fits of N-doped carbon powders) and on adatoms' sites and magnetism (5 of 6 right, but not Co's site).", "known_errors": "The search can miss a lower path or minimum. A second one, with other random starts and twice the effort, moved 5 of 58 random cases' barriers by over 0.1 eV: one down by 0.4 eV (53%), and four up by 8 to 14%. Another learned potential led DFT to a barrier over 0.1 eV lower in 2 of 27 (by 4 to 5%), and to such a deeper minimum in 1 of 28 (by 7% of its binding). Cells about twice as large moved 10 barriers by 0.05 eV on average (1.5% of their mean, but 45% of the smallest), and their binding energies by up to 7%, though the cases that depend most on the k-mesh weren't among them. In 4 cases VASP, on the same structures, differed by up to 0.02 eV in the barrier (at most 8%) and up to 0.13 eV in the binding energy (29% of that one).", "definitions": "A minimum counts if the guest has pulled none of the sheet's atoms from its place, or else only where no other was found. A landing is the lowest such one that an atom dropped from that side relaxed into, which can lie within the sheet, or at which the proposed paths stopped at over 1.9 Å from the middle on that side, if the way from there has the same top. A barrier is the path's top over that landing, so it leaves out the energy to get away again afterwards. The binding energy is the free atom's and the empty sheet's, less that of the deepest minimum that counts, which needn't lie on the path. A height is over the sheet's middle plane, as that lies about the atom. The solid metal is fcc Pd.", "doubts": ["Some of these results are doubtful; see the notes after them."], "empty_sheet": {"cell": "Zr16S32", "unstrained_lattice_constant_A": 3.678, "faces_are_alike": true, "widest_straight_channel_radius_to_the_nuclei_A": 1.21, "cell_moment_muB": {"r²SCAN+rVV10": 0.0, "HSE06+rVV10": 0.0, "rev-vdW-DF2": 0.0, "RPBE": 0.0}, "highest_filled_and_lowest_empty_level_from_the_upper_vacuum_eV": {"r²SCAN+rVV10": [-6.78, -5.27], "HSE06+rVV10": [-7.12, -5.12]}}, "free_atom_moment_muB": {"r²SCAN+rVV10": 0.0, "HSE06+rVV10": 0.0, "rev-vdW-DF2": 0.0, "RPBE": 0.0}, "energies": {"barrier_from_above_eV": {"r²SCAN+rVV10": 2.72, "HSE06+rVV10": 2.78, "rev-vdW-DF2": 2.49, "RPBE": 2.54}, "binding_energy_eV": {"r²SCAN+rVV10": 3.95, "HSE06+rVV10": 3.5, "rev-vdW-DF2": 3.68, "RPBE": 2.8}, "top_over_the_free_atom_eV": {"r²SCAN+rVV10": -1.23, "HSE06+rVV10": -0.72, "rev-vdW-DF2": -1.19, "RPBE": -0.26}, "deepest_minimum_over_the_solid_metal_eV": {"r²SCAN+rVV10": 0.49}, "top_over_the_solid_metal_eV": {"r²SCAN+rVV10": 3.21}}, "agreement": {"barrier_from_above": "The 4 functionals span 0.29 eV (11% of r²SCAN+rVV10's value), and agree on the sign.", "binding_energy": "The 4 functionals span 1.15 eV (29% of r²SCAN+rVV10's value), and agree on the sign.", "top_over_the_free_atom": "The 4 functionals span 0.97 eV (79% of r²SCAN+rVV10's value), and agree on the sign."}, "rates": {"about": "log₁₀ of the passages a second of an atom at the upper landing, by Arrhenius's law with an assumed, and not calculated, attempt frequency of 10¹³ per second. It leaves out getting away on the far side, and the atom's leaving by easier ways.", "at_100_C": {"r²SCAN+rVV10": -23.7, "HSE06+rVV10": -24.5, "rev-vdW-DF2": -20.6, "RPBE": -21.3, "spread_in_decades": 3.9}, "at_400_C": {"r²SCAN+rVV10": -7.4, "HSE06+rVV10": -7.8, "rev-vdW-DF2": -5.6, "RPBE": -6.0, "spread_in_decades": 2.2}}, "landing_from_above": {"height_A": 2.03, "nearest_neighbours_A": {"S": [2.35, 2.35, 2.35], "Zr": [2.92, 2.92, 2.92]}, "guest_hirshfeld_moment_muB": 0.0, "guest_bader_charge_e": 0.05, "largest_move_of_a_sheet_atom_A": 0.17, "cell_moment_muB": {"r²SCAN+rVV10": 0.0, "HSE06+rVV10": 0.0, "rev-vdW-DF2": 0.0, "RPBE": 0.0}, "highest_filled_and_lowest_empty_level_from_the_upper_vacuum_eV": {"r²SCAN+rVV10": [-6.35, -5.09], "HSE06+rVV10": [-6.74, -4.96]}}, "top_of_the_path": {"height_A": 0.0, "nearest_neighbours_A": {"S": [2.37, 2.37], "Zr": [2.5, 2.5, 3.02, 3.02]}, "guest_hirshfeld_moment_muB": 0.0, "guest_bader_charge_e": -0.2, "sheet_bonds_opened": ["S–Zr from 2.57 to 4.14 Å", "S–Zr from 2.57 to 4.14 Å"], "largest_move_of_a_sheet_atom_A": 1.01, "cell_moment_muB": {"r²SCAN+rVV10": 0.0, "HSE06+rVV10": 0.0, "rev-vdW-DF2": 0.0, "RPBE": 0.0}, "highest_filled_and_lowest_empty_level_from_the_upper_vacuum_eV": {"r²SCAN+rVV10": [-6.38, -5.23], "HSE06+rVV10": [-6.78, -5.08]}, "energy_of_bending_the_sheet_alone_eV": 2.38}, "path": {"about": "From above to below, in r²SCAN+rVV10, without the finer mesh. Energies count from the landing from above, and the images' include the smearing's entropy.", "steps": [{"minimum_eV": 0.0, "height_A": 2.03, "nearest_neighbours_A": {"S": [2.35, 2.35, 2.35], "Zr": [2.92, 2.92, 2.92]}}, {"hop": "climbed", "top_eV": 2.42, "images_height_A": [2.03, 1.97, 1.74, 0.91, 0.0, -0.85, -1.7, -1.96, -2.03], "images_eV": [0.0, 0.26, 0.73, 1.59, 2.42, 1.64, 0.76, 0.33, 0.0], "images_cell_moment_muB": [0, 0, 0, 0, 0, 0, 0, 0, 0]}, {"minimum_eV": 0.0, "height_A": -2.03, "nearest_neighbours_A": {"S": [2.35, 2.35, 2.35], "Zr": [2.92, 2.92, 2.92]}}]}, "structures": {"about": "Cartesian positions in Å, from r²SCAN+rVV10, of the guest and of 24 of the sheet's atoms about its way.", "cell": [[14.714, 0.0, 0.0], [-7.357, 12.742, 0.0], [0.0, 0.0, 17.0]], "empty": ["Zr -0.92 1.59 0.00", "S 0.92 0.53 1.44", "S -0.92 -0.53 -1.44", "S -0.92 3.72 1.44", "S -2.76 2.65 -1.44", "Zr 0.92 -1.59 0.00", "S 2.76 -2.65 1.44", "S 0.92 -3.72 -1.44", "Zr 2.76 1.59 0.00", "S 4.60 0.53 1.44", "S 2.76 -0.53 -1.44", "Zr 0.92 4.78 0.00", "S 2.76 3.72 1.44", "S 0.92 2.65 -1.44", "Zr 4.60 -1.59 0.00", "S 4.60 2.65 -1.44", "S -4.60 -2.65 1.44", "Zr -4.60 1.59 0.00", "S -2.76 0.53 1.44", "S -4.60 -0.53 -1.44", "Zr -0.92 -4.78 0.00", "Zr -2.76 -1.59 0.00", "S -0.92 -2.65 1.44", "S -2.76 -3.72 -1.44"], "landing_from_above": ["Pd -0.92 -0.53 2.11", "Zr -0.92 1.59 0.10", "S 1.05 0.61 1.52", "S -0.92 -0.53 -1.37", "S -0.92 3.74 1.48", "S -2.71 2.65 -1.42", "Zr 0.91 -1.59 0.10", "S 2.78 -2.67 1.47", "S 0.94 -3.67 -1.43", "Zr 2.76 1.59 -0.08", "S 4.61 0.55 1.40", "S 2.73 -0.57 -1.43", "Zr 0.92 4.78 0.00", "S 2.78 3.72 1.40", "S 0.87 2.65 -1.43", "Zr 4.60 -1.59 0.00", "S 4.60 2.65 -1.49", "S -4.62 -2.67 1.48", "Zr -4.61 1.59 -0.08", "S -2.89 0.61 1.52", "S -4.57 -0.57 -1.43", "Zr -0.92 -4.79 -0.08", "Zr -2.75 -1.59 0.11", "S -0.92 -2.81 1.52", "S -2.78 -3.67 -1.43"], "top_of_the_path": ["Pd 0.00 0.00 0.00", "Zr -1.05 2.09 0.86", "S 0.93 0.89 1.99", "S -0.93 -0.89 -1.99", "S -0.97 4.24 1.92", "S -2.59 2.68 -1.08", "Zr 1.05 -2.09 -0.87", "S 2.59 -2.67 1.08", "S 0.97 -4.24 -1.92", "Zr 2.57 1.57 0.27", "S 4.58 0.44 1.46", "S 2.80 -0.38 -1.52", "Zr 0.98 4.92 0.21", "S 2.81 3.81 1.60", "S 0.69 2.73 -1.01", "Zr 4.59 -1.58 -0.11", "S 4.49 2.61 -1.33", "S -4.49 -2.61 1.33", "Zr -4.59 1.58 0.11", "S -2.80 0.38 1.52", "S -4.58 -0.44 -1.46", "Zr -0.98 -4.92 -0.21", "Zr -2.57 -1.57 -0.27", "S -0.69 -2.73 1.01", "S -2.81 -3.80 -1.60"]}, "notes_on_the_results": {"doubts": ["The finer k-mesh moved r²SCAN+rVV10's barrier from 2.42 to 2.72 eV, so it probably depends on the cell's size too."]}, "run_times": ["relaxation with r²SCAN+rVV10 in our DFT code (3 atoms): 7 s on 8 vCPUs (AMD EPYC).", "starting structures, relaxed by the learned potential PET-MAD-S 1.6 (48 atoms): 31 s on 4 vCPUs (AMD EPYC).", "r²SCAN+rVV10 relaxations in our DFT code, with searches for lower electronic states, 6 runs (48 to 49 atoms): 28 to 107 s each on 16 vCPUs (AMD EPYC).", "a search for resting places and paths, by the learned potential PET-MAD-S 1.6 (49 atoms): 492 s on 8 vCPUs (Intel Xeon).", "r²SCAN+rVV10 climbing elastic band in our DFT code, with a search for lower electronic states at its top (49 atoms): 237 s on 16 vCPUs (AMD EPYC).", "single points in our DFT code, with searches for lower electronic states, by r²SCAN+rVV10, rev-vdW-DF2, RPBE, 4 runs (1 to 49 atoms): 144 to 230 s each on 16 vCPUs (AMD EPYC).", "HSE06+rVV10 single point in our DFT code, started from r²SCAN+rVV10's, with searches for lower electronic states, 4 runs (1 to 49 atoms): 21 to 26 s each on one H200.", "single points in our DFT code, with searches for lower electronic states, by r²SCAN+rVV10 (48 atoms): 30 s on 16 vCPUs (AMD EPYC).", "r²SCAN+rVV10 relaxation of the solid metal in our DFT code (1 atoms): 17 s on 8 vCPUs (AMD EPYC)."]}